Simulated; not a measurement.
{"formula": "V4Rh3Pt2", "space_group": "C2/m", "property": "magnetic ground state among collinear orders", "method": {"name": "r²SCAN", "program": "dft", "known_error": "On metals of V to Ni other than oxides and halides in our tests, it told rightly whether a magnet has a net moment or is an antiferromagnet in 82 of 96, made strong magnets' net moments 14% too large on average, and gave moments to 13 of 22 that have no magnetic order. Its competing phases and elements may have used any of our builds. Put on one zero, their energies agreed within 0.13 meV per atom in nine of ten, but about one magnetic run in fifty ended in another state."}, "notes": ["The moments are spins alone, and a site's is that within a sphere whose radius is about 0.4 of its atom's shortest bond.", "A label such as V1 counts that element's sites, in the structure's order.", "The values with spin–orbit coupling rest on a further run, with no atom moved and the spins started along c. All the others leave it out.", "Plain r²SCAN's moments in the antiferromagnetic metals that we tested were about right where the measured ones are large, but 1 to 2 μB too high where those are about 2 μB or less. Plain r²SCAN also gives moments, small or large, to many metals that have no magnetic order."], "caution": "Some of these results are doubtful; see the notes after them.", "values": {"magnetic_order": "antiferromagnetic", "kind_of_order_is_decided_in_this_method": true, "net_moment_μB_per_formula_unit": 0.0, "site_moments_μB": {"V1": [0.94, -0.94], "V2": [1.12, -1.12]}, "with_spin_orbit": {"sizes_of_spin_moments_μB": {"V": {"from": 0.91, "to": 1.11}}}, "without_it_on_the_same_k_points": {"sizes_of_spin_moments_μB": {"V": {"from": 0.94, "to": 1.12}}}, "list_of_orders": [{"order": "spins opposed in all of the V2–V2 pairs at 2.63 Å, none of the V1–V1 pairs at 2.67 Å and none of the V1–V2 pairs at 2.77 Å (0.6 to 1.0 μB on V)", "energy_meV_per_magnetic_atom": -14.0}, {"order": "spins opposed in all of the V2–V2 pairs at 2.63 Å, all of the V1–V1 pairs at 2.67 Å and none of the V1–V2 pairs at 2.77 Å (0.5 to 1.0 μB on V)", "energy_meV_per_magnetic_atom": -13.5}, {"order": "spins opposed in all of the V2–V2 pairs at 2.63 Å, none of the V1–V1 pairs at 2.67 Å and none of the V1–V2 pairs at 2.77 Å (0.5 to 1.0 μB on V)", "energy_meV_per_magnetic_atom": -13.1}, {"order": "the ground state's order (spins opposed in half of the V2–V2 pairs at 2.63 Å, none of the V1–V1 pairs at 2.67 Å and half of the V1–V2 pairs at 2.77 Å)", "energy_meV_per_magnetic_atom": -12.1}, {"order": "parallel spins (0.2 to 0.5 μB on V)", "energy_meV_per_magnetic_atom": 0}]}, "structure": {"cell": {"a": 8.442, "b": 3.853, "c": 8.037, "beta": 106.72}, "sites": [["V", "4i", 0.0128, 0, 0.3433], ["V", "4i", 0.3343, 0, 0.1102], ["Rh", "2a", 0, 0, 0], ["Rh", "4i", 0.336, 0, 0.4373], ["Pt", "4i", 0.3326, 0, 0.7822]], "relaxed_in": "r²SCAN", "starting_structure": "a calculated one from the Alexandria database"}, "ground_state": {"method": "r²SCAN", "program": "dft", "energy_above_hull_meV_per_atom": 57}, "notes_on_the_results": {"notes": ["By their coarse meshes of k-points, the list's energies can be several meV off.", "Spins are parallel out to 2.59 Å, and opposed in half of the V2–V2 pairs at 2.72 Å and in half of the V1–V2 pairs at 2.80 Å. The spins form (1 1 −1) layers 1.5 to 1.8 Å apart, two up and two down.", "This is the lowest state found from 27 collinear starts. The list's distances and energies, per V, are from rougher runs with fewer k-points, on the structure relaxed from parallel spins. With the two compared states relaxed and with the full k-points, this state lies 26 meV per V below parallel spins. The order that is lowest in the list ends 2.3 meV per V above this one. The list leaves out further states, from −10.5 up.", "In its magnetic order, a distortion strains the crystal by up to 0.2% and shifts atoms by up to 0.03 Å, which is averaged out in the structure that is given."]}}